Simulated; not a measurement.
{"formula": "Ba2OF2", "space_group": "Ibam", "property": "electric field gradients and quadrupole couplings", "method": {"name": "r²SCAN", "program": "dft", "known_error": "In our tests on 74 crystals, 83 quadrupole couplings of various elements lay typically 10% from the measured ones, and within 25% four times in five, though small ones can be far off."}, "notes": ["The gradients are for atoms at rest. Vzz is the tensor's principal value of largest size. A coupling is the size of eQVzz/h, for the isotope's tabulated quadrupole moment Q (Stone, IAEA, INDC(NDS)-0833, 2021).", "The remaining notes are on the crystal's structure and ground state.", "The gap in r²SCAN is typically 20 to 30% too narrow, by our tests."], "values": {"sites": {"Ba": {"Vzz_1e21_V_per_m2": 17.9, "asymmetry": 0.04, "isotope": "137Ba", "quadrupole_coupling_size_MHz": 102, "highest_NQR_line_MHz": 51.0}, "O": {"Vzz_1e21_V_per_m2": 1.77, "asymmetry": 0.29, "Vzz_axis": "along a", "isotope": "17O", "quadrupole_coupling_size_MHz": 1.1, "highest_NQR_line_MHz": 0.324}, "F": {"Vzz_1e21_V_per_m2": -0.31, "asymmetry": 0.52}}}, "structure": {"cell": {"a": 6.622, "b": 10.896, "c": 6.546}, "sites": [["Ba", "8j", 0.1845, 0.1362, 0], ["O", "4a", 0, 0, 0.25], ["F", "8g", 0, 0.3003, 0.25]], "relaxed_in": "r²SCAN", "starting_structure": "a calculated one from the Alexandria database"}, "ground_state": {"method": "r²SCAN", "program": "dft", "energy_above_hull_meV_per_atom": 75, "magnetic_order": "none"}, "notes_on_the_results": {"notes": ["By Löwdin's projections, O's p orbital along the axis of Vzz holds 1.65 electrons, and the two across it 1.67 each on average. These counts move charge from anions to cations, so they compare only between sites with like neighbours, and to about 0.03 electron. In our tests an imbalance of under 0.2 electron followed the gradient poorly."]}, "run_times": {"this_property": ["r²SCAN single point with electric field gradients (10 atoms, 180 k-points): 12 s on 4 vCPUs (AMD EPYC).", "r²SCAN single point (10 atoms, 180 k-points): 15 s on 4 vCPUs (AMD EPYC).", "Together these used 1.8 vCPU-minutes."]}}